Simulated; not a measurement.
{"formula": "Mn3PSe8", "space_group": "R-3m", "property": "relaxed structure and formation energy", "method": {"name": "r²SCAN+rVV10", "program": "dft", "known_error": "On layered crystals in our tests, it missed measured formation enthalpies by 0.08 eV per atom and volumes by 1.9% on average. Its competing phases and elements may have used any of our builds. Put on one zero, their energies agreed within 0.13 meV per atom in nine of ten, but about one magnetic run in fifty ended in another state."}, "notes": ["A learned potential took the relaxation's first steps, and DFT finished it. No distortion of lower symmetry was looked for, except any that an order of spins or orbitals brings, so the crystal may be unstable against one.", "The hull is built from a list of measured and predicted phases of these elements, in the same method. Most of those were relaxed by a learned potential and then loosely by DFT, which in a few left the potential's cell as it was.", "In our tests the cohesive energies of 22 transition metals missed by 0.4 eV per atom on average, and a compound carries its elements' errors in proportion.", "A label such as Se1 counts that element's sites, in the structure's order.", "Our list of phases has no other structure of this formula, so none was compared.", "Its gap is called direct or indirect in the zone of the magnetic cell, which is twice as large as the crystal's primitive cell and folds its bands.", "r²SCAN+rVV10 can choose the wrong magnetic order, or give one to a crystal that really has none."], "caution": "Some of these results are doubtful; see the notes after them.", "values": {"formation_energy_eV_per_atom": -0.519, "energy_above_hull_meV_per_atom": 34, "cohesive_energy_eV_per_atom": 3.48, "band_gap_eV": 0.09, "gap_is_direct": false, "least_direct_gap_eV": 0.11, "density_g_per_cm3": 5.34, "volume_Å3_per_atom": 21.45, "magnetic_order": "antiferromagnetic", "kind_of_order_is_decided_in_this_method": true, "net_moment_μB_per_formula_unit": 0.0, "dimensions_of_bonding": 2, "is_polar": false, "nearest_neighbours_Å": {"Mn–Se": 2.46, "P–Se": 2.46}, "neighbours": {"Mn": "6 Se (4 at 2.46 and 2 at 2.47 Å) [MnSe₆ octahedron]", "P": "6 Se at 2.46 Å", "Se1": "3 Mn at 2.47 Å", "Se2": "2 Mn at 2.46 Å and 1 P at 2.46 Å"}, "shortest_distances_of_other_pairs_Å": {"Mn–Mn": 3.53}, "lowest_mixture_of_other_formulas": [{"formula": "MnSe2", "space_group": "P-3m1", "share_of_atoms": 0.5, "formation_energy_eV_per_atom": -0.685, "structure_is_by_analogy": true}, {"formula": "MnPSe3", "space_group": "R-3", "share_of_atoms": 0.417, "formation_energy_eV_per_atom": -0.504, "structure_is_from": "the Materials Project"}, {"formula": "Se", "share_of_atoms": 0.083}], "energy_above_that_mixture_meV_per_atom": 34}, "structure": {"cell": {"a": 7.059, "c": 17.889}, "sites": [["Mn", "9d", 0.5, 0, 0.5], ["P", "3b", 0, 0, 0.5], ["Se", "6c", 0, 0, 0.2451], ["Se", "18h", 0.1665, 0.8335, 0.0894]], "relaxed_in": "r²SCAN+rVV10", "before_relaxation": {"source": "a guess, made by putting other elements into another crystal's structure, and relaxing or resizing it with learned potentials", "space_group": "R-3m", "cell": {"a": 7.08, "c": 20.552}, "sites": [["Mn", "9d", 0.5, 0, 0.5], ["P", "3b", 0, 0, 0.5], ["Se", "6c", 0, 0, 0.235], ["Se", "18h", 0.1666, 0.8334, 0.0994]]}}, "notes_on_the_results": {"notes": ["Through its 6 Se, Mn shares edges with 4 Mn and 2 P. Through its 6 Se, P shares edges with 6 Mn.", "The strongest bonds, judged by their lengths, form layers, and the shortest contact between those is Se–Se at 3.78 Å.", "The formation energy is relative to antiferromagnetic δ-Mn (lower in r²SCAN+rVV10 than its usual form), black P (measured enthalpies usually start from red P or else from white P, which lies higher) and trigonal Se.", "The MnSe₂ in the mixture lies 50 meV per atom below a measured form, which is in space group Pa-3 (COD 1010097).", "Calculated moments can open a gap as narrow as this crystal's in one that is really a metal, as r²SCAN's do in TaSe₂, though a real gap may also be wider."]}, "run_times": {"relaxation_and_ground_state": ["The learned potential PET-OMat, first guess at the structure, which DFT may not use (12 atoms): 11 s on 4 vCPUs (AMD EPYC).", "r²SCAN+rVV10 single point (12 atoms, 50 k-points, spin-polarised): 18 s on 4 vCPUs (AMD EPYC).", "r²SCAN+rVV10 single point, 14 runs (spin-polarised, light settings): from 9 s (12 atoms, 196 k-points) to 42 s (24 atoms, 100 k-points) on 16 vCPUs (AMD EPYC), summing to 5.2 min.", "r²SCAN+rVV10 relaxation, 5 runs (spin-polarised): from 14 s (12 atoms, 392 k-points, 2 steps) to 30 s (24 atoms, 196 k-points, 4 steps) on 16 vCPUs (AMD EPYC), summing to 1.8 min.", "r²SCAN+rVV10 single point with band energies, 2 runs (24 atoms, 196 k-points, spin-polarised): 36 s (bands at 37 k-points) and 51 s (bands at 69 k-points) on 16 vCPUs (AMD EPYC).", "Together these used 2.3 vCPU-hours."]}}